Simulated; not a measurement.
{"formula": "RbH2SeI", "space_group": "Pmma", "property": "relaxed structure and formation energy", "method": {"name": "r²SCAN+rVV10", "program": "dft", "known_error": "On layered crystals in our tests, it missed measured formation enthalpies by 0.08 eV per atom and volumes by 1.9% on average. Its competing phases and elements may have used any of our builds. Put on one zero, their energies agreed within 0.13 meV per atom in nine of ten, but about one magnetic run in fifty ended in another state."}, "notes": ["The values with spin–orbit coupling rest on a further run, with no atom moved. All the others leave it out.", "The hull is built from a list of measured and predicted phases of these elements, in the same method. Most of those were relaxed by a learned potential and then loosely by DFT, which in a few left the potential's cell as it was.", "The formation energy leaves out zero-point energy, which matters with so much hydrogen.", "Our list of phases has no other structure of this formula, so none was compared.", "The gap in r²SCAN+rVV10 is typically 20 to 30% too narrow, by our tests.", "With spin–orbit coupling a gap in r²SCAN+rVV10 is usually too narrow, so it needn't be nearer the real one than the gap without."], "caution": "Some of these results are doubtful; see the notes after them.", "structure": {"cell": {"a": 9.832, "b": 5.41, "c": 5.874}, "sites": [["Rb", "2a", 0, 0, 0], ["H", "4k", 0.25, 0.1976, 0.3616], ["Se", "2e", 0.25, 0, 0.5369], ["I", "2f", 0.25, 0.5, -0.0125]], "relaxed_in": "r²SCAN+rVV10", "before_relaxation": {"source": "a calculated one, made by putting other elements into a structure from the Materials Project or the Crystallography Open Database and relaxing it with the learned potential PET-OMat", "space_group": "Pmma", "cell": {"a": 10.221, "b": 5.057, "c": 7.035}, "sites": [["Rb", "2a", 0, 0, 0], ["H", "4k", 0.25, 0.2091, 0.4767], ["Se", "2e", 0.25, 0, 0.6269], ["I", "2f", 0.25, 0.5, 0.1315]]}}, "values": {"formation_energy_eV_per_atom": -0.657, "energy_above_hull_meV_per_atom": 35, "cohesive_energy_eV_per_atom": 2.59, "band_gap_eV": 4.0, "gap_is_direct": true, "least_direct_gap_eV": 4.0, "density_g_per_cm3": 3.12, "volume_Å3_per_atom": 31.25, "magnetic_order": "none", "formation_energy_with_spin_orbit_eV_per_atom": -0.651, "band_gap_with_spin_orbit_eV": 3.81, "least_direct_gap_with_spin_orbit_eV": 3.81, "dimensions_of_bonding": 2, "is_polar": false, "nearest_neighbours_Å": {"H–Se": 1.48, "H–I": 2.74, "Rb–I": 3.66}, "neighbours": {"Rb": "4 I at 3.66 Å and 4 Se (2 at 3.67 and 2 at 4.00 Å) [distorted RbI₄Se₄ cube]", "H": "1 Se at 1.48 Å, facing 1 I at 2.74 Å (Se–H···I 171°)", "Se": "2 H at 1.48 Å (92° apart) and 4 Rb (2 at 3.67 and 2 at 4.00 Å)", "I": "2 H at 2.74 Å (bonded to other atoms) and 4 Rb at 3.66 Å"}, "lowest_mixture_of_other_formulas": [{"formula": "H2Se", "space_group": "Pbcm", "share_of_atoms": 0.6, "formation_energy_eV_per_atom": -0.012, "structure_is_by_analogy": true}, {"formula": "RbI", "space_group": "Fm-3m", "share_of_atoms": 0.4, "formation_energy_eV_per_atom": -1.71, "structure_is_from": "the Materials Project"}], "energy_above_that_mixture_meV_per_atom": 35}, "notes_on_the_results": {"notes": ["DFT reaches this structure both by itself and after a learned potential has taken the relaxation's first steps. No distortion of lower symmetry was looked for, except any that an order of spins or orbitals brings, so the crystal may be unstable against one.", "The crystal's relaxation moved far from the starting structure.", "The strongest bonds, judged by their lengths, form layers, and the shortest contact between those is H–I at 2.74 Å. Between atoms other than H it is Rb–Se at 4.00 Å.", "The formation energy is relative to bcc Rb, H₂ molecules, trigonal Se and solid I₂.", "No moments survive from a start with parallel spins.", "The band gap is direct, at Γ."]}, "run_times": {"relaxation_and_ground_state": ["r²SCAN+rVV10 single point (10 atoms, 36 k-points, spin-polarised): 5 s on 16 vCPUs (AMD EPYC).", "r²SCAN+rVV10 single point (10 atoms, 36 k-points, spin-polarised): 3 s on one H100 GPU.", "r²SCAN+rVV10 single point (10 atoms, 24 k-points): 7 s on 4 vCPUs (Intel Xeon 6975P-C).", "r²SCAN+rVV10 relaxation, 5 runs (10 atoms): from 6 s (24 k-points, 2 steps) to 35 s (36 k-points, 9 steps) on 4 vCPUs, summing to 91 s.", "r²SCAN+rVV10 single point with band energies, 2 runs (10 atoms, 36 k-points): 8 s (bands at 4 k-points) and 22 s (bands at 72 k-points) on 4 vCPUs (Intel Xeon 6975P-C).", "r²SCAN+rVV10+SOC single point with band energies (10 atoms, 24 k-points, bands at 11 k-points): 15 s on 4 vCPUs (Intel Xeon 6975P-C).", "r²SCAN+rVV10+SOC single point with band energies (10 atoms, 24 k-points, with a search for the band edges over many further k-points): 3 s on one H100 GPU.", "Together these used 11 vCPU-minutes and 6 s of an H100."]}}